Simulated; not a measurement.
{"material": "amorphous Ge₃₄Te₅₇S₉", "family": "selector and phase-change alloys", "design": {"base": "Te", "second": "Ge", "second_percent": 34, "third": "S", "third_percent": 9, "fourth": null, "fourth_percent": 0}, "nominal_atomic_percent": {"Ge": 34.0, "S": 9.0, "Te": 57.0}, "method": "One cell of this glass, which learned potentials quenched from the melt and DFT then relaxed. One cell's values scatter about the glass's. The melts were cooled under a load, which was chosen to bring six trial glasses near their measured densities. So fast a quench leaves more disorder than a real glass has, and the composition may really crystallise or unmix. VASP then calculated the cells in r²SCAN+rVV10 at one k-point, without spin. A cell counts as relaxed if no force is over 0.15 eV/Å. A learned potential proposes how the ions follow a strain or a field, and directions in which it slides are pinned. That can leave one cell's modulus a fifth too high. The moduli are Voigt's averages, an upper bound. Neighbours are counted within 0.4 Å of the sum of their covalent radii but not across four-membered rings, and their means are over the atoms. The mean bond length averages each kind of bond's median. The formation energy is from the elements' crystals and molecules, whose runs had their own cutoff and k-meshes, with no correction. The electrons' responses are plain r²SCAN's. The spectrum is of independent electrons on a finer mesh, with the empty bands raised by HSE06's shift. Tauc's line is fitted where α is 100,000 to 400,000 per cm. The index is at 1550 nm, from that spectrum alone. The index leaves out the defects' absorption, below the Tauc gap or under 0.25 eV in r²SCAN. A nearly gapless cell's index can be a fifth from the others'.", "check_against_measurements": {"summary": "Against measurements on chalcogenide films and glasses, this method's mean error, and its root-mean-square error in a change, were: density 3% low and 4% (32 cases, and 1 with no value); Young's modulus 14% low and 20% (32 cases); index 7% high and 11% (18 cases); dielectric constant κ 4% high and 24% (8 cases, and 2 with no value); Tauc gap 22% low and 29% (27 cases). Over amorphous materials of all sorts, they were 1% high and 2% for 50 bond lengths, and 1% high and 13% for 53 coordination numbers. Between like materials the Tauc gap did no better than predicting no change. There were too few cases to judge dielectric constant κ. No formation energy or thermal conductivity was compared.", "properties": {"density": {"bar": "met", "least_change_taken_as_resolved": "10%"}, "Young's modulus": {"bar": "missed, with an error in a change of 20%, against a bar of 13% and 44% for predicting no change", "least_change_taken_as_resolved": "22%"}, "refractive index": {"bar": "missed, with an error in a change of 11%, against a bar of 3.5% and 22% for predicting no change", "least_change_taken_as_resolved": "13%"}, "mean bond length": {"bar": "missed, with an error in a change of 2.7% among films, against a bar of 2% and 22% for predicting no change", "least_change_taken_as_resolved": "4%"}, "mean coordination number": {"bar": "missed, with an error in a change of 13% (15% among films), against a bar of 10% and 69% for predicting no change", "least_change_taken_as_resolved": "17%"}}, "failed": {"Tauc gap, between like materials": "an error in a change of 29%, against a bar of 9% and 24% for predicting no change"}}, "atoms_in_the_cell": {"Ge": 34, "S": 9, "Te": 57}, "density_g_per_cm3": 5.077, "youngs_modulus_gpa": 19.617, "mean_coordination": 2.7, "mean_bond_length_angstrom": 2.6, "formation_energy_ev_per_atom": 0.018, "static_dielectric_constant": 21.516, "refractive_index": 4.177, "tauc_gap_ev": 0.446, "bulk_modulus_gpa": 15.855, "shear_modulus_gpa": 7.581, "electronic_dielectric_constant": 13.569, "hse06_gap_between_levels_at_gamma_ev": 0.59, "failures": [], "structure_from_the_learned_potential": {"cubic_cell_side_angstrom": 14.797, "positions_angstrom": {"Ge": [[6.741, 11.357, 4.868], [14.39, 3.061, 5.29], [0.289, 6.324, 1.872], [13.716, 8.944, 6.758], [2.563, 0.72, 12.4], [7.847, 4.652, 10.912], [3.938, 12.689, 6.323], [9.042, 0.519, 11.028], [10.183, 10.751, 14.357], [8.221, 8.14, 12.782], [12.233, 1.368, 2.044], [10.345, 14.269, 14.531], [9.046, 2.978, 14.759], [2.564, 0.484, 3.528], [3.277, 12.335, 10.268], [10.751, 3.38, 12.919], [1.826, 0.541, 7.699], [4.767, 10.332, 12.834], [10.229, 10.08, 5.922], [12.057, 6.491, 14.321], [0.742, 2.793, 9.6], [10.061, 13.56, 8.382], [14.1, 9.235, 9.175], [13.385, 3.252, 0.644], [1.973, 11.943, 12.39], [7.338, 3.418, 4.711], [4.791, 4.346, 12.767], [2.01, 6.161, 10.183], [1.195, 4.781, 6.938], [3.761, 3.118, 2.138], [6.558, 6.324, 6.06], [6.908, 0.067, 4.828], [2.942, 8.074, 7.167], [12.001, 10.45, 11.483]], "S": [[14.773, 0.77, 9.151], [8.473, 1.596, 5.31], [3.095, 5.901, 8.081], [8.161, 13.05, 5.198], [3.759, 12.113, 13.745], [10.039, 1.056, 1.461], [11.298, 5.497, 12.368], [2.387, 2.866, 8.056], [5.416, 11.056, 6.648]], "Te": [[2.161, 8.189, 2.041], [4.116, 0.003, 10.423], [11.631, 11.493, 4.264], [12.764, 11.37, 13.846], [9.854, 2.979, 10.419], [12.983, 7.029, 3.184], [11.987, 2.14, 7.073], [1.859, 8.859, 9.595], [11.001, 4.597, 1.224], [11.461, 14.312, 6.291], [1.793, 3.175, 11.955], [9.402, 10.882, 11.827], [3.755, 1.009, 14.681], [0.675, 9.768, 12.988], [11.388, 14.264, 10.564], [4.834, 0.335, 6.498], [8.892, 6.569, 9.429], [1.99, 12.101, 7.954], [3.855, 5.551, 0.873], [0.385, 10.323, 2.445], [1.119, 0.051, 1.278], [12.529, 7.97, 10.803], [8.18, 9.263, 4.525], [6.667, 9.676, 14.388], [13.284, 13.799, 2.104], [6.576, 3.007, 2.213], [7.947, 0.331, 13.329], [0.413, 0.442, 5.231], [5.997, 6.573, 2.258], [12.991, 9.109, 1.29], [7.716, 14.591, 8.942], [3.082, 4.154, 4.609], [5.504, 3.913, 6.49], [9.255, 12.307, 1.347], [3.123, 8.286, 13.339], [14.078, 4.852, 8.999], [11.799, 2.967, 4.372], [13.483, 11.709, 9.725], [4.81, 7.671, 4.622], [0.042, 5.742, 14.168], [6.228, 0.185, 2.299], [11.394, 7.811, 6.451], [9.715, 8.272, 0.288], [5.302, 11.73, 2.68], [2.858, 12.428, 3.904], [9.532, 10.989, 8.268], [6.689, 7.678, 8.274], [12.846, 1.887, 13.172], [5.644, 3.569, 10.219], [5.353, 10.762, 10.339], [7.49, 5.247, 13.45], [0.451, 13.978, 12.582], [0.76, 7.5, 5.677], [4.531, 6.723, 11.4], [0.818, 3.868, 2.805], [13.821, 11.436, 5.961], [8.807, 5.546, 4.915]]}}, "structure_relaxed_by_dft": {"cubic_cell_side_angstrom": 14.859, "positions_angstrom": {"Ge": [[6.863, 11.416, 4.886], [14.368, 2.675, 5.639], [0.521, 6.444, 1.758], [13.776, 8.882, 6.75], [2.512, 0.806, 12.427], [7.837, 4.562, 10.934], [4.018, 12.699, 6.38], [8.933, 0.411, 11.107], [10.159, 10.805, 14.38], [8.307, 8.112, 12.697], [12.295, 1.371, 2.019], [10.237, 14.336, 14.533], [9.163, 3.031, 0.146], [2.617, 0.434, 3.644], [3.285, 12.433, 10.351], [10.777, 3.299, 13.028], [1.829, 0.431, 7.686], [4.729, 10.335, 13.022], [10.294, 10.078, 5.978], [12.224, 6.465, 14.179], [0.677, 2.792, 9.476], [10.056, 13.553, 8.391], [14.033, 9.239, 9.179], [13.536, 3.213, 0.62], [1.955, 12.055, 12.455], [7.386, 3.402, 4.86], [4.83, 4.55, 12.83], [1.909, 6.218, 10.287], [1.248, 4.837, 6.849], [3.767, 3.329, 2.065], [6.534, 6.322, 6.251], [6.916, 0.057, 4.899], [2.974, 8.056, 7.317], [11.94, 10.616, 11.491]], "S": [[14.796, 0.731, 9.121], [8.515, 1.556, 5.389], [3.035, 5.874, 8.214], [8.251, 13.128, 5.217], [3.688, 12.138, 13.896], [10.072, 1.073, 1.441], [11.432, 5.324, 12.302], [2.305, 2.796, 7.916], [5.56, 11.105, 6.681]], "Te": [[2.29, 8.481, 1.944], [4.149, 0.018, 10.504], [11.721, 11.53, 4.364], [12.636, 11.662, 13.81], [9.821, 2.848, 10.525], [13.214, 7.201, 2.964], [12.093, 2.089, 7.16], [1.745, 8.943, 9.623], [11.189, 4.645, 1.179], [11.503, 14.313, 6.334], [1.729, 3.237, 11.821], [9.332, 11.004, 11.858], [3.563, 1.342, 14.755], [0.621, 9.875, 13.009], [11.335, 14.293, 10.571], [4.829, 0.328, 6.609], [8.986, 6.402, 9.424], [2.049, 12.109, 8.009], [4.147, 5.789, 0.897], [0.506, 10.582, 2.256], [1.12, 0.151, 1.374], [12.478, 8.102, 10.92], [8.343, 9.379, 4.381], [6.739, 9.503, 14.412], [13.301, 13.869, 2.19], [6.64, 3.122, 2.362], [7.813, 0.28, 13.395], [0.426, 0.094, 5.303], [6.212, 6.605, 2.515], [13.16, 9.284, 1.165], [7.678, 14.507, 8.979], [3.105, 4.033, 4.656], [5.582, 3.87, 6.671], [9.198, 12.353, 1.307], [2.939, 8.305, 13.432], [14.061, 4.852, 8.859], [11.944, 2.915, 4.393], [13.397, 11.756, 9.636], [4.838, 7.673, 4.76], [0.218, 5.817, 14.121], [6.171, 0.284, 2.391], [11.456, 7.774, 6.376], [9.774, 8.289, 0.173], [5.472, 11.875, 2.7], [2.984, 12.383, 3.92], [9.446, 10.992, 8.267], [6.909, 7.79, 8.367], [12.842, 1.734, 13.32], [5.592, 3.501, 10.351], [5.3, 10.8, 10.5], [7.501, 5.319, 13.432], [0.4, 14.078, 12.631], [0.898, 7.689, 5.602], [4.427, 6.889, 11.396], [0.943, 4.019, 2.783], [13.934, 11.398, 6.015], [8.795, 5.563, 5.102]]}}, "run_times": ["melt and quench on a learned NEP in LAMMPS, and an anneal on PET-MAD-S 1.6, 6 runs (100 atoms): 1,023 to 1,437 s each on 4 vCPUs (AMD EPYC).", "r²SCAN+rVV10 relaxation in VASP, 6 runs (100 atoms): 655 to 1,507 s each on 16 vCPUs (AMD EPYC, Intel Xeon).", "r²SCAN response to a field in VASP, 4 runs (100 atoms): 2,412 to 4,969 s each on 16 vCPUs (AMD EPYC, Intel Xeon).", "r²SCAN+rVV10 force constants in VASP, 4 runs (100 atoms): 624 to 947 s each on 16 vCPUs (AMD EPYC, Intel Xeon).", "r²SCAN+rVV10 elastic constants in VASP, 6 runs (100 atoms): 703 to 1,587 s each on 16 vCPUs (AMD EPYC, Intel Xeon).", "HSE06 levels in VASP, 4 runs (100 atoms): 206 to 367 s each on 16 vCPUs (AMD EPYC).", "r²SCAN optical spectrum in VASP, 4 runs (100 atoms): 651 to 1,021 s each on 16 vCPUs (AMD EPYC, Intel Xeon)."]}